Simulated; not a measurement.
{"material": "perovskite BaZrO₃, as a (001) film at −3% biaxial strain", "wanted": "its permittivity, soft modes and gap, as a capacitor's dielectric", "series": ["perovskite BaMO₃, as a (001) film at −3% biaxial strain: M changes", "perovskite AZrO₃, as a (001) film at −3% biaxial strain: A changes", "perovskite BaZrO₃, as a (001) film under biaxial strain: the strain changes"], "method": "Plane-wave PAW DFT in VASP 6.6.1 (a patched build, r10), at 0 K and without spin, in a neutral periodic cell, Ba₄Zr₄O₁₂. It has a cutoff of 600 eV, mostly the GW potentials, a correction for Pulay stress, and 16 k-points, moved a quarter of a step off Γ. The learned potential PET-MAD searched for distortions from 34 shaken starts, in 2 orientations, and PBEsol relaxed its lowest minimum. Each functional relaxed the atoms and the lattice itself, and went on downhill wherever a vibration at Γ was unstable, alone or with a strain, whose stiffness was taken from the learned potential. So only distortions with this cell's period were tried. The film is a bulk cell with no surfaces, which can stretch and shear out of its plane. Its strain is counted from the stress-free cell's lattice in the same functional, made cubic at its own volume, and is positive in tension. Force constants are by central differences: along all 57 directions in PBEsol, and along the soft and polar ones (11 in r²SCAN+rVV10 and 11 in the LDA) in the others, with PBEsol's between the rest. Optical permittivities and Born charges are by perturbation theory, which VASP doesn't have for meta-GGAs. So each permittivity that is labelled r²SCAN+rVV10 has that functional's structure and forces, but PBEsol's optical part and Born charges on that structure. For fields of 1 MV/cm, the atoms are relaxed at fixed strain under the field's forces on their zero-field Born charges, with the symmetry that the field leaves. Gaps are on a finer mesh through Γ. A hybrid's is for the r²SCAN+rVV10 structure, as PBEsol's gap there plus the hybrid's change from it on a coarse mesh. The dielectric-dependent hybrid is PBE0 with its share of exact exchange set to 1 over PBEsol's mean optical permittivity there.", "definitions": "Permittivities are relative and at fixed strain, for one domain with classical ions at 0 K, and have no part from moving walls, hopping defects or carriers. a, b and c are the conventional axes of the ideal perovskite structure, as this cell deforms them. Where it shears them, values along a, b and c are along the three perpendicular directions that lie nearest to them. A mean is a third of the trace. A numerical range is for every force constant being 0.1 eV/Å² stiffer or softer, and a permittivity is given as over a value where a direction that carries a dipole is too flat to resolve. The permittivity between two fields is the change in electric displacement over the change in field, each applied to the relaxed cell. An axis's soft mode is the lowest transverse vibration that gives at least a tenth of the ions' permittivity along it, or else the one that gives most. Where several give about a tenth, a slight change in the forces can change which that is. Even with no strain, a film's plane can split equal vibrations, and so their share. A negative frequency is an imaginary one. A polar distortion is one that allows a polarisation which the ions on their ideal sites wouldn't, and may be only a dopant's off-centring. Shifts are from the nearest ideal sites, less the anions' mean shift. Their polarisation has no part from the electrons, and includes that of the atoms that move around a dopant or vacancy, which isn't ferroelectricity. Space groups hold within 0.012 Å, and coordinations are Hoppe's effective ones. A cell's framework is the bonds of the cations on Zr's sites, up to 1.3 times each one's mean length. The cell counts as its phase while it keeps most of the ideal framework's bonds, gains few others, and keeps roughly its shape, so it may be tilted, distorted, or rebuilt around a dopant.", "known_errors": ["Against measurements, where the first method is judged by marks that were set beforehand. In these checks alone, a cell with any polar distortion counts as having a 1/ε of 0, since none of the measured crystals is ferroelectric.", "1/ε of zirconates, hafnates, scandates and like perovskites at room temperature, in r²SCAN+rVV10, PBEsol and the LDA: 22 values are off by a mean 10%, 13% and 11%, or with signs −2.5%, −8% and −2.3% (mark 20%). That passes.", "1/ε between undoped oxides or their axes, in r²SCAN+rVV10, PBEsol and the LDA: 20 changes are off by 23%, 24% and 26% of their mean size (mark 50%); the sign is right in 20, 20 and 20 of 20 (mark 80%). That passes. Scored again afterwards, with each polar cell's own permittivity: 20 changes are off by 24%, 26% and 26% of their mean size; the sign is right in 20, 19 and 20 of 20.", "Anatase's soft mode under strain, with no measurement on strained rutile, in r²SCAN+rVV10, PBEsol and the LDA: 3 changes are off by 113%, 121% and 62% of their mean size (mark 50%); the sign is right in 3, 3 and 3 of 3 (mark 100%). That misses.", "The permittivity in a field has no check against measurements for such oxides.", "Undoped oxides' soft modes at room temperature, in r²SCAN+rVV10, PBEsol and the LDA: 11 values are off by a mean 17%, 27% and 15%, or with signs −14%, −27% and −9% (mark 15%). That misses.", "Lattice constants from rutile to RuO₂, IrO₂ and SnO₂, in r²SCAN+rVV10, PBEsol and the LDA: 6 changes are off by 10%, 17% and 16% of their mean size (mark 20%); the sign is right in 6, 6 and 6 of 6 (mark 100%). That passes.", "Undoped oxides' lattice constants at room temperature, in r²SCAN+rVV10, PBEsol and the LDA: 12 values are off by a mean 0.2%, 0.3% and 1.2%, or with signs −0.2%, −0.3% and −1.2% (mark 0.5%). That passes.", "Undoped oxides' optical permittivity, which for the first method is PBEsol's on its structure, in r²SCAN+rVV10, PBEsol and the LDA: 7 values are off by a mean 15%, 16% and 15%, or with signs 15%, 16% and 15% (mark 10%). That misses.", "Undoped oxides' gaps, mostly optical ones, in HSE06, the dielectric-dependent hybrid, r²SCAN+rVV10, PBEsol and the LDA: 18 values are off by a mean 8%, 6%, 29%, 42% and 40%, or with signs −2.6%, 3.0%, −29%, −42% and −40% (mark 10%); 11 changes are off by 38%, 20%, 38%, 48% and 43% of their mean size (mark 50%); the sign is right in 10, 11, 10, 9 and 10 of 11 (mark 80%). That passes.", "A ferroelectric cell's permittivity is that of one frozen domain. So a dopant or strain that makes it more polar can lower it here, and yet raise it at room temperature, by bringing the Curie point nearer. No such permittivity has a check against measurements.", "A finer k-mesh moved a soft mode's force constant by up to 0.1 eV/Å² in rutile, anatase and SrTiO₃, which is about 3% of a permittivity of 100, and 30% of one of 1,000. Equivalent axes can differ by as much. Four cases were repeated whole on finer meshes, which moved their gaps by under 1%.", "In the first 63 repeats in Quantum ESPRESSO, with other potentials, PBEsol's 1/ε differed by a median 3%. Soft crystals differed more: KTaO₃'s permittivity was about 330 here and 2,500 there, and BaO's 109 and 75.", "The learned potential slightly favours polar forms. Of the first 135 cells that were searched again from another seed, two ended lower, by 1 and 4 meV per formula unit. "], "static_permittivity_normal_to_the_film": {"r²SCAN+rVV10": 67.1, "PBEsol": 79.7, "LDA": 64.4}, "static_permittivity_along_a_b_c": {"r²SCAN+rVV10": [28.1, 28.1, 67.1], "PBEsol": [30.6, 30.6, 79.7], "LDA": [28.6, 28.6, 64.4]}, "mean_static_permittivity": {"r²SCAN+rVV10": 41.1, "PBEsol": 47.0, "LDA": 40.5}, "optical_permittivity_along_a_b_c": {"PBEsol on the r²SCAN+rVV10 structure": [4.96, 4.96, 4.98], "PBEsol": [4.96, 4.96, 5.01], "LDA": [4.95, 4.95, 5.02]}, "normal to the film": {"static_permittivity's_numerical_range": {"r²SCAN+rVV10": [64.6, 69.7], "PBEsol": [76.2, 83.6], "LDA": [62.1, 66.8]}, "permittivity_between_fields_of_±1_MV_per_cm": {"r²SCAN+rVV10": 66.9, "PBEsol": 75.3, "LDA": 64.1}, "polarisation_gained_in_each_field_uC_per_cm2": {"r²SCAN+rVV10": [5.84, 5.84], "PBEsol": [6.58, 6.58], "LDA": [5.58, 5.58]}, "energy_stored_in_each_field_J_per_cm3": {"r²SCAN+rVV10": [2.86, 2.86], "PBEsol": [3.17, 3.17], "LDA": [2.68, 2.68]}}, "soft_mode_along_a_b_c_per_cm": {"r²SCAN+rVV10": [145, 145, 140], "PBEsol": [138, 138, 129], "LDA": [145, 145, 144]}, "its_share_of_the_ions'_permittivity": {"r²SCAN+rVV10": [0.24, 0.24, 0.96], "PBEsol": [0.27, 0.27, 0.98], "LDA": [0.24, 0.24, 0.95]}, "the_cell's_lowest_and_highest_optical_vibration_per_cm": {"PBEsol": [84, 818]}, "gap_eV": {"r²SCAN+rVV10": 3.85, "PBEsol": 3.33, "LDA": 3.36, "HSE06": 4.89, "dielectric-dependent hybrid": 5.19}, "dielectric-dependent_hybrid's_share_of_exact_exchange": 0.201, "space_group": {"r²SCAN+rVV10": "I4/mcm", "PBEsol": "I4/mcm", "LDA": "I4/mcm"}, "a_b_c_A": {"r²SCAN+rVV10": [4.068, 4.068, 4.283], "PBEsol": [4.053, 4.053, 4.271], "LDA": [4.021, 4.021, 4.241]}, "angles_deg": {"r²SCAN+rVV10": [90.0, 90.0, 90.0], "PBEsol": [90.0, 90.0, 90.0], "LDA": [90.0, 90.0, 90.0]}, "volume_per_formula_unit_A3": {"r²SCAN+rVV10": 70.88, "PBEsol": 70.14, "LDA": 68.59}, "mean_polar_shift_of_Zr_along_a_b_c_A": {"r²SCAN+rVV10": [0.0, 0.0, 0.0], "PBEsol": [0.0, 0.0, 0.0], "LDA": [0.0, 0.0, 0.0]}, "mean_angle_at_the_anions_that_join_octahedra_deg": {"r²SCAN+rVV10": 168.8, "PBEsol": 167.3, "LDA": 166.6}, "as_a_film": {"normal_along_a_b_c": [0.0, 0.0, 1.0], "mean_stress_in_the_plane_GPa": {"r²SCAN+rVV10": -9.8, "PBEsol": -9.1, "LDA": -9.5}, "energy_over_the_stress-free_cell_meV_per_formula_unit": {"r²SCAN+rVV10": 131.1, "PBEsol": 115.0, "LDA": 115.0}}, "what_explains_them_in_r²SCAN+rVV10": {"by_element": {"Ba": {"mean_bond_A": 2.869, "shortest_bond_A": 2.755, "coordination": 10.7, "largest_shift_A": 0.0, "mean_PBEsol_born_charge_along_a_b_c_e": [2.69, 2.69, 2.86]}, "Zr": {"mean_bond_A": 2.08, "shortest_bond_A": 2.056, "coordination": 5.9, "largest_shift_A": 0.0, "mean_PBEsol_born_charge_along_a_b_c_e": [6.23, 6.23, 5.79]}, "O": {"largest_shift_A": 0.3, "mean_PBEsol_born_charge_along_a_b_c_e": [-2.97, -2.97, -2.88]}}, "framework's_bonds": {"ideal": 24, "lost": 0, "new": 0}, "valence_edge": {"over_the_mean_potential_at_the_oxygen_cores_eV": 121.62, "elements'_shares": {"O": 0.97}}, "conduction_edge": {"over_the_mean_potential_at_the_oxygen_cores_eV": 125.47, "elements'_shares": {"Zr": 0.87, "Ba": 0.07, "O": 0.06}}}, "changes": {"from": "perovskite BaZrO₃, as a (001) film at 0% biaxial strain", "1000 over the static permittivity normal to the film": {"r²SCAN+rVV10": -5.8, "PBEsol": -6.5, "LDA": -6.0, "methods_agree_on_the_sign": "yes"}, "1000 over the mean static permittivity": {"r²SCAN+rVV10": 3.8, "PBEsol": 3.7, "LDA": 4.9, "methods_agree_on_the_sign": "yes"}, "the permittivity between fields of ±1 MV/cm normal to the film": {"r²SCAN+rVV10": 18.7, "PBEsol": 21.0, "LDA": 16.7, "methods_agree_on_the_sign": "yes"}, "the gap, in eV": {"r²SCAN+rVV10": 0.11, "PBEsol": 0.08, "LDA": 0.08, "HSE06": 0.14, "dielectric-dependent hybrid": 0.12, "methods_agree_on_the_sign": "yes"}}, "r²SCAN+rVV10_structure": {"cell_A": [[4.068, 0.0, 4.283], [-4.068, 0.0, 4.283], [0.0, -8.136, 0.0]], "fractional_positions": {"Ba": "0.0000 0.0000 0.5000; 0.0000 0.0000 0.0000; 0.5000 0.5000 0.5000; 0.5000 0.5000 0.0000", "Zr": "0.0000 0.5000 0.7500; 0.0000 0.5000 0.2500; 0.5000 0.0000 0.7500; 0.5000 0.0000 0.2500", "O": "0.0369 0.4631 0.5000; 0.9631 0.5369 0.0000; 0.2500 0.2500 0.7869; 0.4631 0.0369 0.5000; 0.2500 0.2500 0.2131; 0.5369 0.9631 0.0000; 0.2500 0.7500 0.7500; 0.2500 0.7500 0.2500; 0.7500 0.2500 0.7500; 0.7500 0.7500 0.7131; 0.7500 0.2500 0.2500; 0.7500 0.7500 0.2869"}}, "run_times": ["a search with the learned potential PET-MAD, 2 runs (20 atoms): 70 to 98 s each on 16 vCPUs (AMD EPYC, Intel Xeon).", "PBEsol relaxation in VASP, 6 runs (20 atoms): 161 to 1,376 s each on 16 vCPUs (AMD EPYC, Intel Xeon).", "PBEsol forces on displaced atoms in VASP, 2 runs (20 atoms): 662 to 1,087 s each on 16 vCPUs (AMD EPYC, Intel Xeon).", "r²SCAN+rVV10 relaxation in VASP, 3 runs (20 atoms): 678 to 1,271 s each on 16 vCPUs (AMD EPYC, Intel Xeon).", "PBEsol permittivity and Born charges by perturbation theory in VASP, 3 runs (20 atoms): 643 to 958 s each on 16 vCPUs (AMD EPYC, Intel Xeon).", "r²SCAN+rVV10 forces on displaced atoms in VASP, 4 runs (20 atoms): 717 to 1,099 s each on 16 vCPUs (AMD EPYC, Intel Xeon).", "r²SCAN+rVV10 relaxation under constant forces in VASP (20 atoms): 912 s on 16 vCPUs (AMD EPYC).", "r²SCAN+rVV10 levels on a fine mesh in VASP (20 atoms): 399 s on 16 vCPUs (AMD EPYC).", "PBEsol relaxation under constant forces in VASP (20 atoms): 143 s on 16 vCPUs (Intel Xeon).", "PBEsol levels on a fine mesh in VASP, 3 runs (20 atoms): 117 to 238 s each on 16 vCPUs (AMD EPYC, Intel Xeon).", "LDA relaxation in VASP, 2 runs (20 atoms): 212 to 296 s each on 16 vCPUs (AMD EPYC).", "LDA forces on displaced atoms in VASP, 2 runs (20 atoms): 508 to 588 s each on 16 vCPUs (AMD EPYC).", "LDA permittivity and Born charges by perturbation theory in VASP (20 atoms): 548 s on 16 vCPUs (AMD EPYC).", "LDA relaxation under constant forces in VASP (20 atoms): 167 s on 16 vCPUs (AMD EPYC).", "LDA levels on a fine mesh in VASP (20 atoms): 146 s on 16 vCPUs (AMD EPYC).", "HSE06 single point in VASP, 2 runs (20 atoms): 317 to 461 s each on 32 vCPUs (AMD EPYC).", "dielectric-dependent hybrid single point in VASP (20 atoms): 419 s on 32 vCPUs (AMD EPYC)."]}